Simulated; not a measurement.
{"formula": "ZrNb2As", "space_group": "Cmcm", "property": "relaxed structure and formation energy", "method": {"name": "r²SCAN", "program": "our DFT code", "known_error": "On compounds other than oxides and halides in our tests, it missed measured formation enthalpies by 0.06 eV per atom and volumes by 1.6% on average. Its competing phases and elements may have used any of our builds. Put on one zero, their energies agreed within 0.13 meV per atom in nine of ten, but about one magnetic run in fifty ended in another state."}, "notes": ["A learned potential took the relaxation's first steps, and DFT finished it. No distortion of lower symmetry was looked for, except any that an order of spins or orbitals brings, so the crystal may be unstable against one.", "The hull is built from a list of measured and predicted phases of these elements, in the same method. Most of those were relaxed by a learned potential and then loosely by DFT, which in a few left the potential's cell as it was.", "In our tests the cohesive energies of 22 transition metals missed by 0.4 eV per atom on average, and a compound carries its elements' errors in proportion.", "The states at the Fermi level are averaged over about 0.1 eV.", "The formation energy is relative to ω-Zr (lower in r²SCAN than its usual form), bcc Nb and black As (not its usual form).", "Our list of phases has no other structure of this formula, so none was compared."], "structure": {"cell": {"a": 3.583, "b": 10.097, "c": 8.241}, "sites": [["Zr", "4c", 0, 0.0385, 0.25], ["Nb", "8f", 0, 0.3522, 0.052], ["As", "4c", 0, 0.7529, 0.25]], "relaxed_in": "r²SCAN", "before_relaxation": {"source": "a calculated one from the Alexandria database", "space_group": "Cmcm", "cell": {"a": 3.597, "b": 10.123, "c": 8.254}, "sites": [["Zr", "4c", 0, 0.0388, 0.25], ["Nb", "8f", 0, 0.3537, 0.052], ["As", "4c", 0, 0.7528, 0.25]]}}, "values": {"formation_energy_eV_per_atom": -0.661, "energy_above_hull_meV_per_atom": 82, "cohesive_energy_eV_per_atom": 6.02, "band_gap_eV": 0.0, "states_at_fermi_level_per_eV_per_atom": 0.44, "unenhanced_sommerfeld_coefficient_mJ_per_K2_per_mol_of_atoms": 1.03, "density_g_per_cm3": 7.84, "volume_Å3_per_atom": 18.63, "magnetic_order": "none", "dimensions_of_bonding": 3, "is_polar": false, "nearest_neighbours_Å": {"Nb–As": 2.62, "Zr–As": 2.81}, "neighbours": {"Zr": "3 As (2 at 2.81 and 1 at 2.88 Å), 10 Nb (4 at 3.07, 4 at 3.26 and 2 at 3.56 Å) and 2 Zr at 3.58 Å", "Nb": "3 As (2 at 2.62 and 1 at 2.71 Å), 4 Nb (2 at 2.86, 1 at 3.11 and 1 at 3.26 Å) and 5 Zr (2 at 3.07, 2 at 3.26 and 1 at 3.56 Å)", "As": "6 Nb (4 at 2.62 and 2 at 2.71 Å) and 3 Zr (2 at 2.81 and 1 at 2.88 Å)"}, "lowest_mixture_of_other_formulas": [{"formula": "ZrNbAs", "space_group": "Pnma", "share_of_atoms": 0.75, "formation_energy_eV_per_atom": -0.991, "structure_is_by_analogy": true}, {"formula": "Nb", "share_of_atoms": 0.25}], "energy_above_that_mixture_meV_per_atom": 82}, "repeats": [{"of": "relaxation and ground state", "report": ["VASP relaxed ZrNb₂As again in r²SCAN, from our DFT code's structure but with its own starting spins, with VASP's own PAW files and energies of the elements. Our DFT code's values are in brackets.", "It has space group Cmcm, with a = 3.584 Å (3.583 Å), b = 10.104 Å (10.097 Å), c = 8.234 Å (8.241 Å), and no atom shifted by more than 0.005 Å within the cell.", "Formation energy: −0.664 eV per atom (−0.661).", "Volume: 18.64 Å³ per atom (18.63).", "Gap: 0.00 eV (0.00)."], "run_times": {"this_calculation": ["The learned potential PET-OMat, finite-difference Hessian to precondition DFT's relaxation (8 atoms): 13 s on 4 vCPUs (AMD EPYC)."]}}], "notes_on_the_results": {"notes": ["Through its 3 As, Zr shares edges with 2 Nb, and corners with 6 Zr (Zr–As–Zr 79 to 140°) and 14 Nb. Through its 3 As, Nb shares edges with 1 Zr and 3 Nb, and corners with 7 Zr and 9 Nb (Nb–As–Nb 86 to 136°).", "No lower state came from starting with parallel spins."]}, "run_times": {"relaxation_and_ground_state": ["The learned potential PET-MAD, first guess at the structure, which DFT may not use (8 atoms): 14 s on 4 vCPUs (AMD EPYC).", "Our DFT code, r²SCAN single point, 5 runs (8 atoms): from 9 s (72 k-points, spin-polarised) to 22 s (600 k-points) on 4 vCPUs, summing to 68 s.", "Our DFT code, r²SCAN relaxation (8 atoms, 240 k-points, 8 steps): 11 s on 16 vCPUs (AMD EPYC).", "Our DFT code, r²SCAN single point with band energies (8 atoms, 288 k-points, bands at 270 k-points): 11 s on 16 vCPUs (AMD EPYC).", "Together these used 11 vCPU-minutes."]}}